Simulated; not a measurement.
{"formula": "SrTh(BO3)2", "space_group": "R-3", "property": "refractive index and optical absorption", "method": {"name": "r²SCAN by independent particles, moved to HSE06's gap, without excitons, local fields, phonons or spin–orbit coupling", "program": "dft", "known_error": "In our tests on 54 crystals with direct gaps over 1.2 eV, it missed the refractive index measured below the gap by 3% on average, while Abbe numbers were about a quarter too high, and absorption near the edge was often only half the measured."}, "notes": ["The onsets share the error of HSE06's gap. In our tests on 19 crystals other than halides to which it gave over 6 eV, HSE06 missed the measured gap, mostly an edge of absorption, by 0.65 eV on average, and was usually too narrow.", "The remaining notes are on the crystal's structure and ground state.", "The gap in r²SCAN is typically 20 to 30% too narrow, by our tests."], "values": {"refractive_index_at_long_wavelengths": 1.72, "electronic_permittivity": 2.97, "refractive_index_at_589_nm": 1.74, "refractive_index_at_589_nm_by_polarisation": {"across c": 1.76, "along c": 1.7}, "birefringence_at_long_wavelengths": 0.062, "birefringence_at_589_nm": 0.066, "abbe_number": 57, "onset_of_direct_absorption_at_1_per_μm_eV": 6.67, "onset_above_band_gap_eV": 0.29, "onset_of_direct_absorption_at_10_per_μm_eV": 7.23, "direct_absorption_at_589_nm_per_μm": 0, "efficiency_of_an_ideal_solar_cell_0.5_μm_thick_by_direct_absorption_percent": 0.0}, "structure": {"cell": {"a": 5.177, "c": 17.907}, "sites": [["Sr", "3a", 0, 0, 0], ["Th", "3b", 0, 0, 0.5], ["B", "6c", 0, 0, 0.246], ["O", "18f", 0.0224, 0.2768, 0.2457]], "relaxed_in": "r²SCAN", "starting_structure": "a calculated one from the Alexandria database"}, "ground_state": {"method": "r²SCAN", "program": "dft", "energy_above_hull_meV_per_atom": 56, "magnetic_order": "none"}, "notes_on_the_results": {"notes": ["Every transition is moved up by 1.05 eV, which makes the least direct gap 6.38 eV, as in HSE06. That is also its band gap.", "The transition across r²SCAN's least direct gap, at Γ, is weak: its Kane energy 2|p|²/m is 0.11 eV, as a mean over polarisations (0.00 across c and 0.34 along c). The first transition at that point whose mean Kane energy is 1 eV or more lies 1.18 eV higher.", "Some polarisation reaches 1 per μm at 6.64 eV, and at 6.96 eV all of them do, a spread of 0.31 eV. By axis, it is first reached at 6.64 eV across c and 6.96 eV along c.", "Up to 13 eV, the mean ε₂, smoothed by 0.1 eV, has peaks of 4.5 at 9.4 eV and 3.7 at 12.2 eV."]}, "run_times": {"this_property": ["HSE06 single point with band energies (10 atoms, 50 k-points, bands at 2 k-points): 11 s on 16 vCPUs (Intel Xeon).", "r²SCAN single point with independent-particle optics (10 atoms, 196 k-points, 80 bands, k·p interpolation between the k-points): 52 s on 4 vCPUs (Intel Xeon).", "r²SCAN single point with independent-particle optics (10 atoms, 196 k-points, 1 k-point for the optics, 37 empty bands): 16 s on 4 vCPUs (Intel Xeon).", "Together these used 7.5 vCPU-minutes."]}}